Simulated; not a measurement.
{"material": "amorphous Sb₂₄As₅Te₄₅.₄S₂₅.₆", "family": "chalcogenide glasses", "design": {"Ge": 0, "As": 5, "Sb": 24, "Si": 0, "Ga": 0, "chalcogens": {"Te": 64, "S": 36}}, "nominal_atomic_percent": {"Sb": 24, "As": 5, "Te": 45.44, "S": 25.56}, "method": "One small cell of this glass, which a learned potential quenched from the melt. r²SCAN-D3 in the DFT code relaxed the atoms without spin, in a cell whose volume the potential had set, and HSE06 was run on the result. A gap lies between a cell's highest filled and lowest empty levels at Γ. The gap without tail states leaves about four orbitals per hundred atoms out of each band. The formation energy is from the elements' crystals, with no correction. The quench is many orders of magnitude faster than any real melt's, and the glass has no hydrogen or pores, so a deposited film may be denser or lighter. This composition may crystallise or unmix when it is really melted. In tests r²SCAN-D3 lowered the potential's resting cells by 20 to 75 meV/atom, so the potential's structures are approximate. No glass with Sb and without Ge was compared with measurements. In such selenides this potential has given Sb four Se at 2.72 Å, where measured Ge–Ga–Sb–Se glasses have three at 2.58 Å, so this network may be its artefact.", "check_against_measurements": "None of these values has been checked against measurements.", "atoms_in_the_cell": {"As": 4, "S": 20, "Sb": 18, "Te": 36}, "shows_crystalline_order": false, "formation_energy_ev_per_atom": -0.034, "r2scan_gap_ev": 0.547, "r2scan_gap_without_tail_states_ev": 1.055, "hse06_gap_ev": 0.812, "hse06_gap_without_tail_states_ev": 1.383, "relaxation": {"converged": true, "steps": 20, "energy_change_ev": -2.705, "largest_force_left_ev_per_angstrom": 0.057}, "structure_from_the_learned_potential": {"cubic_cell_side_angstrom": 13.536, "positions_angstrom": {"As": [[11.417, 7.665, 3.738], [2.993, 1.479, 6.227], [8.571, 0.338, 4.587], [0.437, 10.431, 3.297]], "S": [[10.513, 6.006, 2.453], [6.035, 1.994, 1.385], [4.528, 12.219, 1.239], [12.713, 5.105, 9.449], [1.955, 8.892, 9.208], [0.077, 9.691, 12.258], [3.177, 7.872, 12.389], [5.903, 5.937, 6.575], [3.501, 3.642, 5.872], [13.527, 5.827, 5.902], [10.809, 9.337, 2.339], [9.342, 2.586, 10.193], [11.001, 7.498, 12.667], [7.258, 2.719, 7.02], [6.842, 4.272, 12.028], [11.062, 2.368, 7.018], [2.55, 5.576, 8.67], [5.46, 7.131, 9.94], [2.613, 10.714, 3.684], [11.791, 8.544, 9.282]], "Sb": [[4.662, 9.29, 10.824], [9.424, 7.739, 1.037], [9.842, 8.615, 10.814], [9.123, 1.327, 8.112], [7.853, 2.406, 13.287], [11.825, 2.495, 10.682], [11.192, 6.541, 7.998], [2.834, 13.045, 2.846], [4.545, 0.74, 13.389], [0.701, 10.981, 9.633], [2.155, 10.524, 13.385], [6.707, 8.034, 8.039], [1.026, 7.645, 11.156], [8.158, 4.837, 6.179], [1.809, 7.484, 6.115], [12.612, 0.369, 7.034], [0.745, 4.187, 7.719], [4.563, 4.254, 8.036]], "Te": [[10.884, 12.433, 5.001], [2.998, 2.929, 2.098], [3.688, 5.173, 0.579], [6.975, 13.517, 11.831], [0.342, 3.653, 2.394], [9.451, 2.505, 3.312], [9.446, 8.055, 5.631], [8.888, 6.166, 9.666], [10.889, 12.321, 9.289], [0.559, 12.812, 0.829], [5.447, 1.163, 9.742], [5.976, 12.711, 7.832], [6.735, 9.526, 12.853], [1.421, 2.718, 11.567], [2.812, 6.954, 3.489], [7.264, 4.295, 3.59], [12.096, 13.292, 11.722], [9.543, 10.92, 7.014], [2.908, 12.129, 11.079], [5.174, 8.381, 1.324], [4.924, 0.37, 4.775], [7.993, 12.195, 2.646], [0.671, 1.468, 4.834], [13.317, 9.64, 5.825], [11.807, 0.671, 2.258], [6.187, 10.621, 4.832], [0.0, 5.134, 0.033], [11.14, 3.767, 13.084], [4.419, 3.729, 11.764], [6.941, 8.254, 3.515], [4.459, 9.543, 6.8], [0.715, 8.02, 2.059], [1.626, 1.381, 9.167], [1.483, 11.77, 6.955], [7.235, 10.826, 9.538], [9.872, 12.999, 0.627]]}}, "structure_relaxed_by_dft": {"cubic_cell_side_angstrom": 13.536, "positions_angstrom": {"As": [[11.311, 7.951, 3.454], [3.263, 1.194, 6.43], [9.022, 0.784, 4.564], [0.588, 10.64, 3.105]], "S": [[9.849, 6.861, 2.187], [5.997, 1.949, 1.357], [4.645, 12.113, 1.239], [12.794, 5.231, 9.434], [1.694, 8.569, 9.279], [0.268, 9.332, 12.388], [3.454, 7.576, 12.245], [5.741, 5.954, 6.412], [3.487, 3.451, 6.368], [0.301, 5.251, 5.871], [11.214, 9.905, 2.342], [9.178, 2.584, 10.283], [10.682, 7.953, 12.582], [7.229, 2.92, 7.207], [6.652, 4.423, 12.182], [11.09, 2.472, 7.142], [2.654, 5.487, 8.892], [5.768, 7.056, 9.8], [2.723, 10.754, 3.834], [11.605, 8.738, 9.145]], "Sb": [[4.672, 9.115, 10.602], [9.408, 9.002, 0.871], [9.559, 8.64, 10.528], [9.078, 1.424, 8.141], [7.783, 2.559, 13.262], [11.67, 2.453, 10.703], [11.417, 6.584, 7.896], [3.065, 13.039, 2.928], [4.528, 0.665, 13.405], [0.458, 10.629, 9.847], [2.425, 10.237, 13.368], [6.64, 8.068, 7.735], [1.204, 7.257, 11.299], [7.986, 4.865, 5.957], [2.009, 7.044, 6.155], [12.587, 0.408, 7.367], [0.9, 4.033, 7.935], [4.831, 4.359, 8.295]], "Te": [[11.273, 12.811, 4.951], [2.95, 2.921, 2.448], [3.439, 4.993, 0.709], [6.911, 0.174, 11.818], [0.096, 3.089, 2.588], [9.669, 2.713, 2.849], [9.639, 8.601, 5.619], [9.037, 6.087, 9.411], [10.894, 12.401, 9.351], [0.677, 12.196, 0.917], [5.251, 1.031, 9.694], [6.129, 12.734, 7.699], [6.437, 9.846, 12.717], [1.183, 2.633, 11.737], [2.957, 7.192, 3.47], [7.074, 3.969, 3.538], [11.666, 13.38, 11.886], [9.503, 11.229, 6.522], [2.861, 11.961, 10.87], [5.453, 8.203, 1.243], [5.111, 0.632, 4.647], [7.97, 12.539, 3.017], [1.0, 1.216, 5.045], [13.413, 8.941, 6.045], [11.735, 0.899, 1.644], [5.903, 10.572, 4.962], [13.516, 4.731, 0.185], [10.983, 4.231, 12.808], [4.278, 3.711, 11.887], [7.089, 8.51, 3.487], [4.263, 9.364, 6.859], [0.952, 8.186, 1.933], [1.653, 0.805, 9.679], [0.994, 11.277, 7.026], [7.264, 10.827, 9.351], [9.48, 12.726, 0.608]]}}, "run_times": ["a learned potential's quench at 0.5 K/ps in LAMMPS, 4 melts to a run, 4 runs (399 to 401 atoms): 6,592 to 6,967 s each on 4 vCPUs (AMD EPYC).", "a learned potential's quench of 6 small cells in LAMMPS (82 atoms): 261 s on 4 vCPUs (AMD EPYC).", "r²SCAN-D3 relaxation, 6 runs (77 to 83 atoms): 145 to 732 s each on 16 vCPUs (AMD EPYC).", "r²SCAN-D3 single point, 6 runs (77 to 83 atoms): 9 to 30 s each on 16 vCPUs (AMD EPYC, Intel Xeon).", "HSE06 single point, 6 runs (77 to 83 atoms): 23 to 60 s each on 16 vCPUs (AMD EPYC, Intel Xeon)."]}